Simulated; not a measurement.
{"material": "amorphous SiO₂/largely crystalline HfO₂ with an oxide layer of 50% Cs and 50% Te", "family": "dipole layers between amorphous silica and largely crystalline hafnia", "design": {"dopant": "Te", "codopant": "Cs", "share": 50}, "added_cations_1e14_per_cm2": {"Cs": 3.63, "Te": 3.63}, "method": "Learned potentials made this structure. NEP89 quenched the two films, and PET-MAD relaxed them, and then, with every mass set to 25 u, melted the middle of the stack at 5000 K, held it at 3200 K for 4.5 ps, cooled it to 1400 K in 9 ps and then to 100 K, and relaxed it. r²SCAN at 500 eV (PAW, Γ point, dipole correction) then relaxed it for up to 12 steps, towards 0.12 eV/Å. Atoms tagged 0 stayed where the potentials put them, and those tagged 2 moved as one body. The undoped stacks' and crystalline oxides' values were calculated beforehand in the DFT code, with the same PAW files. A threshold shift is the vacuum step of a blank, which is the same stack with a layer of HfO₂, less this stack's.", "check_against_measurements": "This method missed its check: for six elements, differences between mean shifts were 0.32 V off, where 0.25 was allowed and predicting no change gives 0.44. That supports a large change's direction, and not its size. The other quantities are unchecked. No measured shift was compared for Cs. No measured shift was compared for Te.", "limits": "There is no silicon channel, gate metal or fixed charge, and the layer was put at the interface by hand. The potentials have no explicit long-range electrostatics. PET-MAD's energies favour large dipoles more than r²SCAN's do, so it probably exaggerates differences between layers. The slab's free faces can set its gap. The melt's height is fixed by an assumed volume for each oxide, which the added thickness mostly repeats.", "note": "This is one small glass. Its step scatters from glass to glass by 0.6 to 1.2 V, depending on the layer, so only the mean of many is a prediction. A state's shares are as the DFT code divides it among the atoms, and another division would give other shares.", "zero_of_the_shifts": "The blank only adds HfO₂ to HfO₂, which should shift nothing, yet its vacuum step lies 0.26 ± 0.05 V from that of the stack with no layer, for an unknown cause. So the zero of these shifts is unsure by about that much, and those from the blank were mostly more negative than the measured ones.", "threshold_shift_of_all_cells_V": {"mean": -1.445, "standard_error": 0.093, "cells": 127, "mean_from_the_stack_with_no_layer": -1.183}, "r2SCAN": {"vacuum_step_hafnia_less_silica_eV": 0.163, "slab_gap_eV": 3.505, "highest_filled_state_shares": {"O": 0.76, "Si": 0.01, "Hf": 0.01, "Cs": 0.01, "Te": 0.2}, "lowest_empty_state_shares": {"O": 0.51, "Si": 0.05, "Hf": 0.03, "Cs": 0.02, "Te": 0.39}, "threshold_shift_V": -2.107, "largest_force_left_eV_per_angstrom": 0.114, "dopants": {"Cs": {"effective_coordination_number": 7.59, "oxygen_bond_angstrom": 3.119, "share_of_its_oxygens_on_Si": 0.52, "share_of_its_oxygens_on_Hf": 0.48}, "Te": {"effective_coordination_number": 3.72, "oxygen_bond_angstrom": 1.962, "share_of_its_oxygens_on_Si": 0.4, "share_of_its_oxygens_on_Hf": 0.53}}, "Si_O_Si_bridges": 44, "oxygens_on_one_Si": 8, "O_O_bonds": 0}, "structure_from_the_learned_potentials": {"cell_angstrom": [10.5, 10.5, 30.0], "elements": "O O O O O Si Si O Si Si Si Si O O O O O O Si O O O Si O Si Si O Si Si O O O O O O Si O O O O Si O O O O Si Si Si O O O Si Si Si O O O O O O O Si O O O Si O O Si Si O O Hf Hf O Hf Hf O Hf O O O O O Hf O O O O Hf O O Hf Hf Hf Hf Hf O Hf O O Hf Hf O O O O O O O O Hf O O Hf O Hf O O O O O Hf O O Hf O O O O O Hf O O O O Hf O Hf O O O Hf O Cs Te O Cs Te Te O O O O Te O Cs Cs O O O O", "tags": "111000101010110100111100010011000101110011101011010100111101110001110000212121122211121111122121111122212111222222222221211111122122211121121222111111111111111111", "positions_angstrom": [[7.334, 0.618, 9.676], [1.355, 7.905, 9.573], [0.414, 8.62, 12.124], [3.056, 2.138, 5.15], [9.836, 2.84, 7.443], [6.588, 8.017, 8.4], [9.614, 8.25, 11.218], [6.633, 6.939, 7.196], [2.865, 8.242, 9.17], [5.746, 5.693, 6.708], [6.638, 2.379, 13.479], [9.728, 3.36, 5.889], [9.392, 9.537, 10.253], [3.119, 9.509, 12.455], [7.892, 8.933, 8.245], [1.245, 0.549, 11.584], [4.562, 0.267, 6.318], [6.863, 2.815, 7.383], [6.658, 7.581, 11.551], [2.213, 3.027, 11.294], [6.554, 1.69, 11.982], [6.586, 7.412, 9.908], [1.737, 2.535, 5.984], [1.404, 1.349, 7.06], [3.181, 6.99, 6.563], [0.804, 6.391, 9.805], [0.522, 5.616, 8.392], [4.098, 9.515, 7.184], [1.514, 9.793, 12.533], [9.679, 8.646, 15.438], [2.936, 9.624, 8.336], [5.341, 8.984, 8.073], [10.031, 4.957, 6.014], [10.08, 2.727, 11.619], [1.696, 6.51, 6.162], [0.932, 2.041, 11.061], [3.87, 8.261, 10.403], [5.141, 3.232, 16.6], [3.284, 7.019, 8.198], [5.412, 4.876, 8.069], [4.367, 9.401, 11.435], [0.614, 1.823, 9.484], [3.191, 1.822, 15.471], [1.871, 3.975, 6.752], [1.283, 4.593, 13.239], [6.883, 3.196, 5.788], [2.27, 4.525, 11.978], [5.207, 5.251, 13.163], [3.531, 8.483, 6.061], [3.796, 4.947, 12.379], [0.426, 2.668, 5.028], [4.747, 1.798, 15.914], [5.512, 3.273, 8.183], [0.095, 1.511, 8.016], [9.874, 6.786, 10.498], [8.191, 7.962, 11.978], [1.758, 5.544, 10.768], [1.641, 4.203, 17.006], [6.562, 4.777, 5.659], [4.809, 0.268, 10.663], [1.25, 9.985, 14.11], [8.514, 10.168, 9.051], [9.449, 0.382, 7.918], [4.343, 6.039, 5.983], [8.344, 2.953, 5.181], [6.081, 1.281, 10.511], [5.638, 2.643, 9.675], [5.714, 8.788, 12.098], [0.892, 5.282, 6.854], [4.426, 1.811, 5.941], [4.299, 2.592, 7.364], [5.72, 2.302, 5.093], [7.374, 1.857, 24.542], [0.299, 3.011, 20.91], [2.121, 0.714, 24.961], [0.401, 8.486, 20.774], [3.874, 1.864, 24.541], [5.594, 9.556, 21.28], [1.357, 2.253, 16.149], [2.118, 5.967, 24.969], [0.371, 3.117, 22.963], [9.121, 8.407, 24.911], [9.006, 5.272, 17.258], [5.731, 5.6, 17.481], [3.73, 3.1, 20.841], [5.626, 0.714, 24.965], [5.321, 6.982, 20.602], [5.189, 0.65, 16.991], [3.766, 9.493, 19.162], [7.605, 2.819, 20.861], [9.298, 1.804, 20.645], [0.369, 5.643, 23.155], [3.869, 7.117, 24.539], [2.208, 0.411, 19.497], [9.122, 9.775, 23.432], [5.884, 5.366, 19.518], [7.254, 8.406, 20.657], [5.64, 4.041, 21.244], [9.241, 5.471, 19.347], [0.732, 9.598, 19.201], [9.119, 5.965, 24.972], [0.371, 1.86, 24.542], [5.623, 9.778, 23.436], [6.672, 1.528, 19.772], [5.621, 5.97, 24.968], [2.19, 9.586, 21.364], [6.887, 9.296, 18.954], [1.793, 1.494, 17.916], [7.374, 0.392, 23.144], [5.621, 3.156, 24.916], [9.122, 3.152, 24.924], [2.12, 9.781, 23.433], [2.118, 8.408, 24.905], [0.37, 8.369, 22.952], [7.372, 7.114, 24.541], [0.37, 0.396, 23.146], [9.121, 4.524, 23.45], [7.381, 3.115, 22.963], [5.618, 8.41, 24.911], [3.229, 6.303, 17.67], [3.872, 8.369, 22.953], [0.544, 6.42, 18.127], [2.079, 5.502, 19.206], [2.29, 7.135, 20.35], [3.921, 4.45, 19.338], [5.488, 0.216, 18.949], [2.136, 4.38, 21.27], [7.376, 8.364, 22.955], [3.87, 5.642, 23.156], [1.915, 1.831, 20.899], [3.875, 0.395, 23.149], [5.621, 4.53, 23.446], [2.123, 3.155, 24.916], [0.561, 2.022, 13.999], [9.136, 4.342, 21.334], [7.57, 6.684, 19.597], [0.37, 7.116, 24.538], [0.392, 4.166, 19.308], [3.852, 8.328, 20.832], [9.12, 0.709, 24.962], [9.036, 9.265, 21.248], [7.373, 5.641, 23.155], [2.118, 4.528, 23.445], [3.873, 3.117, 22.959], [2.125, 8.764, 16.64], [4.219, 5.067, 16.473], [4.069, 1.491, 19.746], [8.29, 4.332, 9.956], [9.883, 10.297, 14.679], [0.213, 5.466, 16.426], [6.162, 6.192, 12.184], [5.704, 1.602, 14.565], [10.238, 3.657, 15.607], [5.059, 5.945, 14.613], [9.973, 3.486, 13.549], [7.526, 4.144, 19.335], [8.039, 2.313, 17.116], [7.083, 7.872, 16.31], [8.174, 2.345, 13.95], [10.104, 6.757, 20.515], [10.452, 0.706, 16.228], [6.065, 3.882, 13.264]]}, "structure_after_r2SCAN": {"cell_angstrom": [10.5, 10.5, 30.0], "elements": "O O O O O Si Si O Si Si Si Si O O O O O O Si O O O Si O Si Si O Si Si O O O O O O Si O O O O Si O O O O Si Si Si O O O Si Si Si O O O O O O O Si O O O Si O O Si Si O O Hf Hf O Hf Hf O Hf O O O O O Hf O O O O Hf O O Hf Hf Hf Hf Hf O Hf O O Hf Hf O O O O O O O O Hf O O Hf O Hf O O O O O Hf O O Hf O O O O O Hf O O O O Hf O Hf O O O Hf O Cs Te O Cs Te Te O O O O Te O Cs Cs O O O O", "tags": "111000101010110100111100010011000101110011101011010100111101110001110000212121122211121111122121111122212111222222222221211111122122211121121222111111111111111111", "positions_angstrom": [[7.301, 0.624, 9.654], [1.318, 7.94, 9.507], [0.397, 8.654, 12.115], [3.056, 2.138, 5.15], [9.836, 2.84, 7.443], [6.588, 8.017, 8.4], [9.587, 8.284, 11.232], [6.633, 6.939, 7.196], [2.846, 8.244, 9.166], [5.746, 5.693, 6.708], [6.568, 2.465, 13.45], [9.728, 3.36, 5.889], [9.356, 9.566, 10.266], [3.071, 9.582, 12.439], [7.892, 8.933, 8.245], [1.182, 0.604, 11.555], [4.562, 0.267, 6.318], [6.863, 2.815, 7.383], [6.615, 7.636, 11.563], [2.128, 3.103, 11.316], [6.556, 1.739, 11.959], [6.559, 7.434, 9.917], [1.737, 2.535, 5.984], [1.404, 1.349, 7.06], [3.181, 6.99, 6.563], [0.768, 6.436, 9.781], [0.522, 5.616, 8.392], [4.098, 9.515, 7.184], [1.461, 9.867, 12.521], [9.469, 8.994, 15.401], [2.936, 9.624, 8.336], [5.341, 8.984, 8.073], [10.031, 4.957, 6.014], [9.985, 2.78, 11.538], [1.696, 6.51, 6.162], [0.861, 2.104, 11.056], [3.827, 8.29, 10.416], [5.302, 3.532, 16.321], [3.284, 7.019, 8.198], [5.412, 4.876, 8.069], [4.322, 9.455, 11.429], [0.637, 1.85, 9.46], [3.137, 2.236, 15.445], [1.871, 3.975, 6.752], [1.144, 4.783, 13.166], [6.883, 3.196, 5.788], [2.184, 4.611, 11.963], [5.106, 5.313, 13.154], [3.531, 8.483, 6.061], [3.706, 5.024, 12.37], [0.426, 2.668, 5.028], [4.712, 2.092, 15.836], [5.512, 3.273, 8.183], [0.095, 1.511, 8.016], [9.845, 6.836, 10.475], [8.158, 7.978, 11.979], [1.753, 5.615, 10.719], [1.36, 4.609, 16.852], [6.562, 4.777, 5.659], [4.777, 0.31, 10.641], [1.159, 10.144, 14.068], [8.496, 10.182, 9.049], [9.449, 0.382, 7.918], [4.343, 6.039, 5.983], [8.344, 2.953, 5.181], [6.066, 1.3, 10.508], [5.624, 2.659, 9.671], [5.688, 8.868, 12.078], [0.892, 5.282, 6.854], [4.426, 1.811, 5.941], [4.299, 2.592, 7.364], [5.72, 2.302, 5.093], [7.155, 2.358, 24.423], [0.11, 3.555, 20.793], [1.902, 1.215, 24.842], [0.15, 9.014, 20.646], [3.654, 2.365, 24.423], [5.381, 10.034, 21.121], [1.255, 2.65, 16.029], [1.899, 6.468, 24.85], [0.152, 3.618, 22.844], [8.902, 8.908, 24.792], [8.825, 5.602, 17.116], [5.566, 5.963, 17.363], [3.51, 3.595, 20.725], [5.407, 1.214, 24.846], [5.104, 7.455, 20.479], [5.053, 0.989, 16.982], [3.55, 9.957, 19.08], [7.413, 3.32, 20.768], [9.112, 2.358, 20.453], [0.15, 6.143, 23.036], [3.65, 7.618, 24.42], [2.006, 0.893, 19.412], [8.903, 10.276, 23.314], [5.682, 5.829, 19.412], [7.061, 8.858, 20.541], [5.417, 4.554, 21.125], [9.01, 5.945, 19.197], [0.494, 10.13, 19.088], [8.9, 6.466, 24.853], [0.151, 2.361, 24.423], [5.403, 10.279, 23.317], [6.436, 2.002, 19.782], [5.402, 6.47, 24.85], [1.97, 10.062, 21.243], [6.762, 9.783, 18.863], [1.607, 1.978, 17.82], [7.154, 0.893, 23.025], [5.401, 3.656, 24.797], [8.903, 3.653, 24.806], [1.901, 10.282, 23.314], [1.899, 8.909, 24.786], [0.151, 8.869, 22.833], [7.153, 7.615, 24.422], [0.151, 0.896, 23.028], [8.902, 5.025, 23.331], [7.161, 3.616, 22.844], [5.398, 8.911, 24.792], [3.058, 6.663, 17.375], [3.653, 8.87, 22.834], [0.356, 6.884, 17.872], [1.895, 5.994, 18.958], [2.08, 7.616, 20.114], [3.714, 4.895, 19.17], [5.296, 0.644, 18.98], [1.938, 4.881, 21.151], [7.157, 8.865, 22.836], [3.651, 6.142, 23.037], [1.689, 2.331, 20.786], [3.655, 0.896, 23.03], [5.402, 5.03, 23.328], [1.904, 3.656, 24.798], [0.497, 2.283, 13.894], [8.936, 4.877, 21.208], [7.328, 7.145, 19.427], [0.15, 7.617, 24.42], [0.206, 4.705, 19.188], [3.616, 8.774, 20.723], [8.901, 1.21, 24.844], [8.812, 9.788, 21.144], [7.154, 6.142, 23.036], [1.899, 5.029, 23.326], [3.654, 3.618, 22.841], [2.041, 9.185, 16.633], [4.128, 5.261, 16.392], [3.855, 1.969, 19.662], [8.13, 4.428, 10.139], [9.802, 10.588, 14.593], [-0.022, 5.855, 16.245], [6.069, 6.28, 12.217], [5.596, 1.666, 14.475], [10.028, 3.958, 15.431], [4.898, 6.014, 14.604], [9.836, 3.687, 13.463], [7.318, 4.607, 19.22], [8.06, 2.49, 17.227], [6.798, 8.372, 16.262], [8.098, 2.502, 13.944], [9.827, 7.325, 20.284], [10.412, 1.017, 16.096], [5.969, 3.952, 13.187]]}, "run_times": ["melt and quench of 2 cells with the learned potential PET-MAD, 64 runs (162 atoms): 2,031 to 5,428 s each on 4 vCPUs (AMD EPYC, Intel Xeon).", "r²SCAN relaxation, 127 runs (162 atoms): 138 to 1,164 s each on 16 vCPUs (AMD EPYC, Intel Xeon).", "HSE06 single point, 4 runs (162 atoms): 661 to 1,314 s each on 16 vCPUs (AMD EPYC, Intel Xeon)."]}